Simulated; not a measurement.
{"formula": "Zr8N7", "space_group": "C2/m", "property": "relaxed structure and formation energy", "method": {"name": "r²SCAN", "program": "dft", "known_error": "On compounds other than oxides and halides in our tests, it missed measured formation enthalpies by 0.06 eV per atom and volumes by 1.6% on average. Its competing phases and elements may have used any of our builds. Put on one zero, their energies agreed within 0.13 meV per atom in nine of ten, but about one magnetic run in fifty ended in another state."}, "notes": ["A learned potential took the relaxation's first steps, and DFT finished it. No distortion of lower symmetry was looked for, except any that an order of spins or orbitals brings, so the crystal may be unstable against one.", "The hull is built from a list of measured and predicted phases of these elements, in the same method. Most of those were relaxed by a learned potential and then loosely by DFT, which in a few left the potential's cell as it was.", "In our tests the cohesive energies of 22 transition metals missed by 0.4 eV per atom on average, and a compound carries its elements' errors in proportion.", "The states at the Fermi level are averaged over about 0.1 eV.", "A label such as Zr1 counts that element's sites, in the structure's order.", "The formation energy is relative to ω-Zr (lower in r²SCAN than its usual form) and N₂ molecules.", "Our list of phases has no other structure of this formula, so none was compared."], "structure": {"cell": {"a": 11.255, "b": 6.495, "c": 5.617, "beta": 109.68}, "sites": [["Zr", "4i", 0.1248, 0, 0.749], ["Zr", "4i", 0.3722, 0, 0.2579], ["Zr", "8j", 0.1273, 0.2441, 0.2563], ["N", "2a", 0, 0, 0], ["N", "4e", 0.25, 0.25, 0], ["N", "4h", 0, 0.2486, 0.5], ["N", "4i", 0.249, 0, 0.4987]], "relaxed_in": "r²SCAN", "before_relaxation": {"source": "a calculated one from the Open Quantum Materials Database", "space_group": "C2/m", "cell": {"a": 11.285, "b": 6.519, "c": 5.629, "beta": 109.67}, "sites": [["Zr", "4i", 0.1249, 0, 0.7493], ["Zr", "4i", 0.3722, 0, 0.2583], ["Zr", "8j", 0.1274, 0.244, 0.2561], ["N", "2a", 0, 0, 0], ["N", "4e", 0.25, 0.25, 0], ["N", "4h", 0, 0.2494, 0.5], ["N", "4i", 0.2492, 0, 0.499]]}}, "values": {"formation_energy_eV_per_atom": -1.837, "energy_above_hull_meV_per_atom": 1, "cohesive_energy_eV_per_atom": 7.11, "band_gap_eV": 0.0, "states_at_fermi_level_per_eV_per_atom": 0.3, "unenhanced_sommerfeld_coefficient_mJ_per_K2_per_mol_of_atoms": 0.71, "density_g_per_cm3": 7.11, "volume_Å3_per_atom": 12.89, "magnetic_order": "none", "dimensions_of_bonding": 3, "is_polar": false, "nearest_neighbours_Å": {"Zr–N": 2.23}, "neighbours": {"Zr1": "6 N (2 at 2.28, 1 at 2.29 and 3 at 2.30 Å) and 12 Zr at 3.20 to 3.26 Å [ZrN₆ octahedron]", "Zr2 and Zr3": "5 N at 2.23 to 2.31 Å and 12 Zr at 3.17 to 3.33 Å", "N1, N2 and N3": "6 Zr at 2.28 to 2.31 Å", "N4": "6 Zr at 2.23 to 2.30 Å"}, "lowest_mixture_of_other_formulas": [{"formula": "ZrN", "space_group": "P6_3/mmc", "share_of_atoms": 0.8, "formation_energy_eV_per_atom": -1.953, "structure_is_from": "our own calculations"}, {"formula": "Zr2N", "space_group": "P4_2/mnm", "share_of_atoms": 0.2, "formation_energy_eV_per_atom": -1.38, "structure_is_from": "the Materials Project"}], "energy_above_that_mixture_meV_per_atom": 1}, "notes_on_the_results": {"notes": ["Through its 6 N, Zr1 shares edges with 12 Zr, and corners with 6 Zr (Zr–N–Zr 178 to 180°). Through their 5 N, Zr2 and Zr3 each share edges with 8 Zr, and corners with 9 Zr (Zr–N–Zr 92 to 180°).", "The ZrN in the mixture lies 16 meV per atom below a measured form, which is in space group Fm-3m (COD 1538058).", "The relaxed crystal is itself among the listed phases, one from OQMD.", "No lower state came from starting with parallel spins."]}, "run_times": {"relaxation_and_ground_state": ["The learned potential PET-MAD, first guess at the structure, which DFT may not use (15 atoms): 10 s on 4 vCPUs (AMD EPYC).", "r²SCAN single point, 2 runs (15 atoms): 11 s (180 k-points, light settings) and 31 s (48 k-points, spin-polarised) on 4 vCPUs.", "r²SCAN single point, 3 runs (15 atoms): from 9 s (480 k-points) to 25 s (180 k-points, spin-polarised, light settings) on 16 vCPUs, summing to 53 s.", "r²SCAN relaxation, 2 runs (15 atoms): 12 s (216 k-points, 6 steps) and 17 s (480 k-points, 4 steps) on 16 vCPUs (AMD EPYC).", "r²SCAN single point with band energies (15 atoms, 216 k-points, bands at 297 k-points): 12 s on 16 vCPUs (AMD EPYC).", "Together these used 29 vCPU-minutes."]}}